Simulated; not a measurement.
{"formula": "SrPdSn3", "space_group": "I4mm", "property": "optical response and colour of a metal", "method": {"name": "r²SCAN", "program": "dft", "known_error": "In our tests on 21 metals, its reflectance near 633 nm missed the measured one by 4 percentage points in the median, but by 19 to 28 in copper, TiN and AuAl₂, and in an earlier test by 38 in VN."}, "notes": ["The spectrum is that of independent particles, without local fields or spin–orbit coupling. The free electrons' damping isn't calculated, but taken as 0.1 eV. The transitions between bands are smeared by 0.1 eV, and their lifetimes, which would smooth peaks and dips, are left out.", "A reflectance is a flat surface's at normal incidence, and the colour is that of its mirror reflection in daylight. They and ε are means over polarisations. The film is free-standing and has that mean ε, and the sunlight is AM1.5G. The sphere is far smaller than the wavelength, and a value for a range is a mean over photon energy. The dip is the lowest clear local minimum from 390 to 750 nm, and its place is only rough.", "The lowest plasmon is taken as the first energy at which ε₁ rises through zero with an ε₂ under 2, or under 5 if that zero is sharp. The strongest peak of energy loss can lie far higher. Over 8 eV ε₁ often grazes zero, so the plasmon can be many eV wide, and another zero could have counted. Its energy hasn't been tested against measurement."], "values": {"unscreened_plasma_energy_of_free_electrons_eV": 4.65, "least_unscreened_plasma_energy_over_polarisations_eV": 3.87, "polarisation_of_plasmon_and_onset": "across c", "lowest_plasmon_eV": 12.36, "interband_onset_eV": null, "reflectance_percent": {"450 nm": 58, "550 nm": 57, "633 nm": 56, "650 nm": 56}, "permittivity_at_633_nm": {"ε1": 0.51, "ε2": 23}, "dip_in_reflectance": {"wavelength_nm": 750, "reflectance_percent": 52}, "interband_ε2": {"0.5 eV": 53, "0.75 eV": 45, "1 eV": 28, "1.25 eV": 16, "1.5 eV": 16, "2 eV": 23, "3 eV": 15, "5 eV": 6.0}, "colour_CIELAB": {"L*": 80, "a*": 0, "b*": -2, "C*": 2}, "sunlight_absorbed_by_an_opaque_piece_percent": 39, "daylight_through_a_10_nm_film_percent": 20, "width_of_hyperbolic_range_eV": 0.0, "absorption_of_a_small_sphere_in_water_um2_per_um3": {"400 to 700 nm": 13, "700 to 1350 nm": 5.7}, "mean_interband_ε2_from_800_to_2500_nm": 30}, "structure": {"cell": {"a": 4.831, "c": 11.287}, "sites": [["Sr", "2a", 0, 0, 0], ["Pd", "2a", 0, 0, 0.3533], ["Sn", "2a", 0, 0, 0.5847], ["Sn", "4b", 0, 0.5, 0.2497]], "relaxed_in": "r²SCAN", "starting_structure": "a measured one from the Crystallography Open Database"}, "ground_state": {"method": "r²SCAN", "program": "dft", "energy_above_hull_meV_per_atom": 0, "magnetic_order": "none"}, "notes_on_the_results": {"notes": ["The free electrons' plasma energy is 4.65 eV (5.0 across c and 3.9 along c). The plasmon is given for light polarised across c, where the crystal conducts best. That polarisation's ε₁ first rises through zero at 1.72 eV, but with an ε₂ of 19 that is too damped to count as a plasmon. The lowest zero that is sharp, or has little loss, is the plasmon at 12.36 eV.", "Up to 8 eV, the mean ε₂ of the transitions between bands has a local peak of 23 at 1.9 eV. For light polarised across c, the ε₂ of the transitions between bands is already over 1 at 0.3 eV, the lowest energy that is looked at, so no onset is given. A clear window, in which it stays under 1 just above the plasmon, is looked for only where the plasmon lies under 5 eV.", "At 633 nm, by axis, ε is −2.1 + 22i across c and 5.8 + 26i along c. Depending on the polarisation, it reflects 57% across c and 55% along c, a contrast of 2 points.", "The absorption of a small sphere of it in water has no strong, clear peak between 0.5 and 5 eV, but rises to 84 μm² per μm³ by 5 eV. The sphere's plasmon needs ε₁ near −3.5 and a small ε₂.", "From 0.82 eV to 1.71 eV, ε₁ is negative for one polarisation and positive for another, and that is the widest of several such stretches. But to count as hyperbolic it has to be larger in size than ε₂ in both, and no such range is 0.05 eV wide. Within that stretch it comes nearest at 1.30 eV, where ε is −14 + 19i across c and 9.3 + 13i along c."]}, "run_times": {"this_property": ["r²SCAN single point with independent-particle optics (5 atoms, 512 k-points, 47 empty bands): 10 min on 4 vCPUs (AMD EPYC)."]}}